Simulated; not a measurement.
{"formula": "MgZr5Ni6", "space_group": "Immm", "property": "optical response and colour of a metal", "method": {"name": "r²SCAN", "program": "dft", "known_error": "In our tests on 21 metals, its reflectance near 633 nm missed the measured one by 4 percentage points in the median, but by 19 to 28 in copper, TiN and AuAl₂, and in an earlier test by 38 in VN."}, "notes": ["The spectrum is that of independent particles, without local fields or spin–orbit coupling. The free electrons' damping isn't calculated, but taken as 0.1 eV. The transitions between bands are smeared by 0.1 eV, and their lifetimes, which would smooth peaks and dips, are left out.", "A reflectance is a flat surface's at normal incidence, and the colour is that of its mirror reflection in daylight. They and ε are means over polarisations. The film is free-standing and has that mean ε, and the sunlight is AM1.5G. The sphere is far smaller than the wavelength, and a value for a range is a mean over photon energy.", "The lowest plasmon is taken as the first energy at which ε₁ rises through zero with an ε₂ under 2, or under 5 if that zero is sharp. The strongest peak of energy loss can lie far higher. Over 8 eV ε₁ often grazes zero, so the plasmon can be many eV wide, and another zero could have counted. Its energy hasn't been tested against measurement."], "structure": {"cell": {"a": 4.509, "b": 6.397, "c": 13.463}, "sites": [["Mg", "2a", 0, 0, 0], ["Zr", "2d", 0.5, 0, 0.5], ["Zr", "4i", 0, 0, 0.3286], ["Zr", "4j", 0.5, 0, 0.1518], ["Ni", "4h", 0, 0.2142, 0.5], ["Ni", "8l", 0, 0.2755, 0.183]], "relaxed_in": "r²SCAN", "starting_structure": "a calculated one from the Alexandria database"}, "values": {"unscreened_plasma_energy_of_free_electrons_eV": 3.22, "least_unscreened_plasma_energy_over_polarisations_eV": 2.7, "polarisation_of_plasmon_and_onset": "along b", "lowest_plasmon_eV": 13.97, "interband_onset_eV": null, "reflectance_percent": {"450 nm": 45, "550 nm": 47, "633 nm": 45, "650 nm": 46}, "permittivity_at_633_nm": {"ε1": 2.5, "ε2": 14}, "interband_ε2": {"0.5 eV": 102, "0.75 eV": 57, "1 eV": 33, "1.25 eV": 22, "1.5 eV": 16, "2 eV": 14, "3 eV": 15, "5 eV": 12}, "colour_CIELAB": {"L*": 74, "a*": -2, "b*": 1, "C*": 2}, "sunlight_absorbed_by_an_opaque_piece_percent": 43, "daylight_through_a_10_nm_film_percent": 28, "width_of_hyperbolic_range_eV": 0.0, "absorption_of_a_small_sphere_in_water_um2_per_um3": {"400 to 700 nm": 15, "700 to 1350 nm": 7.1}, "mean_interband_ε2_from_800_to_2500_nm": 41}, "ground_state": {"method": "r²SCAN", "program": "dft", "energy_above_hull_meV_per_atom": 86, "magnetic_order": "none"}, "notes_on_the_results": {"notes": ["The free electrons' plasma energy is 3.22 eV (3.4 along a, 3.5 along b and 2.7 along c). The plasmon is given for light polarised along b, where the crystal conducts best. That polarisation's ε₁ first rises through zero at 1.78 eV, but with an ε₂ of 14 that is too damped to count as a plasmon. The lowest zero that is sharp, or has little loss, is the plasmon at 13.97 eV.", "For light polarised along b, the ε₂ of the transitions between bands is already over 1 at 0.3 eV, the lowest energy that is looked at, so no onset is given. A clear window, in which it stays under 1 just above the plasmon, is looked for only where the plasmon lies under 5 eV.", "The absorption of a small sphere of it in water has no strong, clear peak between 0.5 and 5 eV, but rises to 43 μm² per μm³ by 5 eV. The sphere's plasmon needs ε₁ near −3.5 and a small ε₂.", "From 3.20 eV to 4.14 eV, ε₁ is negative for one polarisation and positive for another, and that is the widest of several such stretches. But to count as hyperbolic it has to be larger in size than ε₂ in both, and no such range is 0.05 eV wide. Within that stretch it comes nearest at 3.80 eV, where ε is −0.73 + 13i along a, 0.78 + 12i along b and −0.15 + 14i along c."]}, "run_times": {"this_property": ["r²SCAN single point with independent-particle optics (12 atoms, 320 k-points, 160-point k-mesh for the optics, 204 bands, k·p interpolation between the k-points): 2.0 min on 4 vCPUs (AMD EPYC)."]}}